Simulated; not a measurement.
{"formula": "Ba3Zn4", "space_group": "Cmcm", "property": "relaxed structure and formation energy", "method": {"name": "r²SCAN", "program": "dft", "known_error": "On alloys and other crystals with few anions or none in our tests, it missed measured formation enthalpies by 0.05 eV per atom and volumes by 1.5% on average. Its competing phases and elements may have used any of our builds. Put on one zero, their energies agreed within 0.13 meV per atom in nine of ten, but about one magnetic run in fifty ended in another state."}, "notes": ["The hull is built from a list of measured and predicted phases of these elements, in the same method. Most of those were relaxed by a learned potential and then loosely by DFT, which in a few left the potential's cell as it was.", "The states at the Fermi level are averaged over about 0.1 eV.", "A label such as Ba1 counts that element's sites, in the structure's order.", "The formation energy is relative to bcc Ba and hcp Zn.", "Our list of phases has no other structure of this formula, so none was compared."], "structure": {"cell": {"a": 4.555, "b": 12.241, "c": 15.533}, "sites": [["Ba", "4c", 0, 0.0159, 0.25], ["Ba", "8f", 0, 0.2577, 0.6023], ["Zn", "4a", 0, 0, 0], ["Zn", "4c", 0, 0.3161, 0.25], ["Zn", "8f", 0, 0.4515, 0.073]], "relaxed_in": "r²SCAN", "before_relaxation": {"source": "a calculated one from the Alexandria database", "space_group": "Cmcm", "cell": {"a": 4.609, "b": 12.286, "c": 15.659}, "sites": [["Ba", "4c", 0, 0.016, 0.25], ["Ba", "8f", 0, 0.2611, 0.6025], ["Zn", "4a", 0, 0, 0], ["Zn", "4c", 0, 0.3163, 0.25], ["Zn", "8f", 0, 0.4487, 0.0757]]}}, "values": {"formation_energy_eV_per_atom": -0.172, "energy_above_hull_meV_per_atom": 36, "cohesive_energy_eV_per_atom": 1.89, "band_gap_eV": 0.0, "states_at_fermi_level_per_eV_per_atom": 0.7, "unenhanced_sommerfeld_coefficient_mJ_per_K2_per_mol_of_atoms": 1.64, "density_g_per_cm3": 5.17, "volume_Å3_per_atom": 30.93, "magnetic_order": "none", "dimensions_of_bonding": 3, "is_polar": false, "nearest_neighbours_Å": {"Zn–Zn": 2.56, "Ba–Zn": 3.34}, "neighbours": {"Ba1": "9 Zn at 3.34 to 3.89 Å and 6 Ba (2 at 4.06 and 4 at 4.26 Å)", "Ba2": "9 Zn (7 at 3.36 to 3.61 and 2 at 4.06 Å) and 5 Ba (2 at 3.91, 1 at 4.06 and 2 at 4.26 Å)", "Zn1": "4 Zn at 2.61 Å and 8 Ba (2 at 3.53, 2 at 3.89 and 4 at 4.06 Å)", "Zn2": "2 Zn at 3.21 Å and 7 Ba (2 at 3.34, 4 at 3.36 and 1 at 3.67 Å)", "Zn3": "4 Zn (1 at 2.56, 2 at 2.61 and 1 at 3.21 Å) and 6 Ba at 3.46 to 3.66 Å"}, "lowest_mixture_of_other_formulas": [{"formula": "Ba2Zn3", "space_group": "Immm", "share_of_atoms": 0.893, "formation_energy_eV_per_atom": -0.215, "structure_is_from": "Alexandria"}, {"formula": "Ba2Zn", "space_group": "I4/mmm", "share_of_atoms": 0.107, "formation_energy_eV_per_atom": -0.149, "structure_is_from": "the Materials Project"}], "energy_above_that_mixture_meV_per_atom": 36}, "notes_on_the_results": {"notes": ["DFT reaches this structure both by itself and after a learned potential has taken the relaxation's first steps. No distortion of lower symmetry was looked for, except any that an order of spins or orbitals brings, so the crystal may be unstable against one.", "No lower state came from starting with parallel spins. The first, coarse run had moments, which died in the relaxation."]}, "run_times": {"relaxation_and_ground_state": ["The learned potential PET-MAD, first guess at the structure, which DFT may not use (14 atoms): 11 s on 4 vCPUs (AMD EPYC).", "r²SCAN single point, 6 runs (14 atoms): from 12 s (96 k-points, light settings) to 47 s (96 k-points, spin-polarised, light settings) on 4 vCPUs, summing to 3.2 min.", "r²SCAN relaxation, 2 runs (14 atoms, spin-polarised): 22 s (40 k-points, 4 steps) and 90 s (96 k-points, 6 steps) on 16 vCPUs.", "r²SCAN relaxation (14 atoms, 96 k-points, spin-polarised, 6 steps): 6 s on one H100 GPU.", "r²SCAN single point with band energies (14 atoms, 120 k-points, bands at 112 k-points): 22 s on 16 vCPUs (Intel Xeon).", "Together these used 49 vCPU-minutes and 6 s of an H100."]}}